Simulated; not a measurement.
{"formula": "SrPdSn4", "space_group": "Cmcm", "property": "optical response and colour of a metal", "method": {"name": "r²SCAN", "program": "dft", "known_error": "In our tests on 21 metals, its reflectance near 633 nm missed the measured one by 4 percentage points in the median, but by 19 to 28 in copper, TiN and AuAl₂, and in an earlier test by 38 in VN."}, "notes": ["The spectrum is that of independent particles, without local fields or spin–orbit coupling. The free electrons' damping isn't calculated, but taken as 0.1 eV. The transitions between bands are smeared by 0.1 eV, and their lifetimes, which would smooth peaks and dips, are left out.", "A reflectance is a flat surface's at normal incidence, and the colour is that of its mirror reflection in daylight. They and ε are means over polarisations. The film is free-standing and has that mean ε, and the sunlight is AM1.5G. The sphere is far smaller than the wavelength, and a value for a range is a mean over photon energy.", "The lowest plasmon is taken as the first energy at which ε₁ rises through zero with an ε₂ under 2, or under 5 if that zero is sharp. The strongest peak of energy loss can lie far higher. Over 8 eV ε₁ often grazes zero, so the plasmon can be many eV wide, and another zero could have counted. Its energy hasn't been tested against measurement.", "The remaining notes are on the crystal's structure and ground state.", "r²SCAN puts grey tin, the reference for Sn, about 0.1 eV per atom too far below white tin, the metal (against the real difference in Mehl et al., arXiv:2010.07168). So a metal's formation energy can be about 0.1 eV too high for each Sn atom, as our fit to measured intermetallics also finds, with a wide scatter. That changes its energy above the hull only where elemental Sn is a competing phase."], "values": {"unscreened_plasma_energy_of_free_electrons_eV": 4.66, "least_unscreened_plasma_energy_over_polarisations_eV": 4.39, "polarisation_of_plasmon_and_onset": "none, as they are those of the mean ε", "lowest_plasmon_eV": 12.84, "interband_onset_eV": null, "reflectance_percent": {"450 nm": 65, "550 nm": 66, "633 nm": 72, "650 nm": 72}, "permittivity_at_633_nm": {"ε1": -16, "ε2": 21}, "interband_ε2": {"0.5 eV": 110, "0.75 eV": 67, "1 eV": 43, "1.25 eV": 34, "1.5 eV": 33, "2 eV": 20, "3 eV": 10, "5 eV": 5.6}, "plasmonic_quality_−ε1/ε2_at_633_nm": 0.77, "colour_CIELAB": {"L*": 86, "a*": 2, "b*": 2, "C*": 3}, "sunlight_absorbed_by_an_opaque_piece_percent": 29, "daylight_through_a_10_nm_film_percent": 22, "width_of_hyperbolic_range_eV": 0.0, "absorption_of_a_small_sphere_in_water_um2_per_um3": {"400 to 700 nm": 15, "700 to 1350 nm": 3.5}, "mean_interband_ε2_from_800_to_2500_nm": 52}, "structure": {"cell": {"a": 4.575, "b": 18.353, "c": 7.408}, "sites": [["Sr", "4c", 0, 0.3793, 0.25], ["Pd", "4c", 0, 0.7112, 0.25], ["Sn", "4a", 0, 0, 0], ["Sn", "4c", 0, 0.565, 0.25], ["Sn", "8f", 0, 0.1887, 0.0405]], "relaxed_in": "r²SCAN", "starting_structure": "a calculated one from the Alexandria database"}, "ground_state": {"method": "r²SCAN", "program": "dft", "energy_above_hull_meV_per_atom": 66, "magnetic_order": "none"}, "notes_on_the_results": {"notes": ["The free electrons' plasma energy is 4.66 eV (4.8 along a, 4.4 along b and 4.8 along c). With the transitions between bands, the lowest plasmon lies at 12.84 eV, where the mean ε₁ rises through zero and ε₂, with the free electrons' part, is 0.51.", "The mean ε₂ of the transitions between bands is already over 1 at 0.3 eV, the lowest energy that is looked at, so no onset is given. A clear window, in which it stays under 1 just above the plasmon, is looked for only where the plasmon lies under 5 eV.", "The absorption of a small sphere of it in water has no strong, clear peak between 0.5 and 5 eV, but rises to 95 μm² per μm³ by 5 eV. The sphere's plasmon needs ε₁ near −3.5 and a small ε₂."]}, "run_times": {"this_property": ["r²SCAN single point with independent-particle optics (12 atoms, 200 k-points, 100-point k-mesh for the optics, 192 bands, k·p interpolation between the k-points): 2.7 min on 4 vCPUs (AMD EPYC)."]}}